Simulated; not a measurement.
{"fragment": "SiHI2", "formula": "SiHI2", "covered_by": "F*, 18 in the cell, or 14.5 a nm²", "face": "tetragonal WSi₂(112)", "about": "Part of a network of reactions for the thermal atomic layer deposition of WSi2 on itself. The slab was cut from the crystal at rev-vdW-DF2's lattice (a = 3.226, c = 7.858 Å), and is 8.4 Å thick, with its lowest 57% of atoms held and Si outermost. In rev-vdW-DF2 it had the lowest surface energy of 19 endings of 9 low-index faces that aren't polar, each in its smallest cell, at chemical potentials midway between those of the film's equilibria with its two neighbouring solids. In rev-vdW-DF2's tests of this slab with Cl, CO and an adatom, a finer k-mesh than the energies' moved an energy of adsorption by up to 0.005 eV (0.3%), a wider cell (where the site was the same) by 0.04 eV (2.4%), and more held layers by 0.09 eV (5.5%), where the percentages are of those energies' mean size. Its outer atoms shift off their symmetric places, in patterns that lie within 0.02 eV a cell of one another. The film is taken to be this form of the crystal, though it may grow in another, or be amorphous.", "method": "Plane-wave PAW DFT in our DFT code. rev-vdW-DF2 made the structures and vibrations, from starts that learned potentials proposed, and r²SCAN+rVV10, optB88-vdW and RPBE are single points on those structures. optB88-vdW is close kin to rev-vdW-DF2, so their agreement shows little. RPBE has no dispersion, so it binds large fragments too weakly, to the slab and to each other. A star marks what is adsorbed. Energies are electronic, with no zero-point energy unless they say so. PET-MAD ran with D3 dispersion. The slab is W24Si60, with its lowest 48 atoms held, in a cell of 1.24 nm² by 25 Å, with a dipole correction. Its k-mesh is 2×2 shifted for structures and 3×3 for energies, which are extrapolated from a Gaussian smearing of 0.2 eV. Each energy had a search for lower electronic states. rev-vdW-DF2's also tested for a magnet, and the other methods have spin only where it found one. In a bond or a structure the slab's atoms are marked (s) and the layer's (l), and z is from the slab's highest atom under the layer alone. Atoms count as bonded within 1.22 times the sum of their covalent radii plus 0.1 Å, and hollows of different stacking aren't told apart. Wavenumbers are with the slab held still, so by the reduced mass the stretch of a bond to one of its atoms is too low, by up to about half where that atom is much the lighter. The layer is held still too, so the stretch of a heavy atom's bond to one of its light atoms can be several times too low. The layer's copies are spectators, and whatever the equation names is added to them. Every structure has that same count, which stay whole on the slab but are arranged anew, and its energy is taken against the layer alone, as its own search arranged it, which needn't be the lowest way. What is added can squeeze the spectators into the rest of a small cell, which can cost more than on a wide face at this coverage. Only a metal atom that is added, bare or in a complex, may bond to spectators, and not if one of its ligands is their like. Any other bond to one counts as another species, and so as another step. Whether such a layer would form, or last at a process's temperature, isn't tested here.", "the_layer_alone_in_rev-vdW-DF2": {"copies_by_their_bonds": {"F to 1 Si": 12, "F to 1 Si and 1 W": 4, "F to 2 Si": 2}, "it_rebuilds_the_face": "It moves atoms of the slab by up to about 1.5 Å."}, "known_errors": ["Against 9 binding energies of H, O and small molecules on Ru, Rh and Ir, derived from measurements, the mean absolute error was 0.33 eV (29% of the mean size) in rev-vdW-DF2, 0.49 (43%) in r²SCAN+rVV10, 0.33 (29%) in optB88-vdW and 0.29 (25%) in RPBE. In rev-vdW-DF2, all of them were too strong. RPBE's error is mostly that of NH₃ and two alkanes, which it binds too weakly or not at all. In rev-vdW-DF2, 7 differences between them of over 0.2 eV (0.61 on average) were 25% off, and 100% had the right sign. So rev-vdW-DF2 missed our pass mark (0.2 eV and 25%, with differences under 50% off and 85% right in sign). Trends between faces are barely tested. No measured case had a halogen, a precursor or a large ligand, or was on Mo or a compound.", "That check is of clean faces. Among spectators only two values were checked, water's binding among O on Ru and CO's barrier to burning among O on Rh (with 0.44 of a layer, against the measured 0.5), and the mean absolute error was 0.18 eV (20% of the mean size) in rev-vdW-DF2, 0.33 (37%) in r²SCAN+rVV10, 0.18 (21%) in optB88-vdW and 0.27 (30%) in RPBE. These are too few for a pass.", "A lower arrangement may exist. A fragment that is no step's reactant has seldom had such a start.", "Of 161 random states and tops on covered faces, a search twice as long from another seed found one lower by over 0.1 eV for 29 (18%), by 1.12 eV at most, and only a higher one for 25. It found one for 1 of the 2 that had none.", "In 14 random cases with no spin in the narrower cells, VASP's r²SCAN+rVV10 gave the saddles' heights over their two ends within 0.008 eV of this program's on average (1.0% of their mean size), and 0.04 eV at worst."], "search": "The learned potential PET-MAD relaxed 124 starts, and then 64 changes to the lowest. Some were set aside, as a spectator rose out of contact with the slab (24 starts); one of the slab's atoms left its site (19 starts); it broke up (8 starts); it bonded to a spectator (4 starts). Another learned potential relaxed the lowest again. DFT relaxed 3 of the proposed structures.", "reaction": "2 HI(g) + SiH4(g) → SiHI2* + 2.5 H2(g)", "its_energy_eV": {"covered": {"rev-vdW-DF2": -1.98, "r²SCAN+rVV10": -2.44, "optB88-vdW": -2.05, "RPBE": -0.25, "range": "2.19 eV, 130% of their mean size (0.46 eV without RPBE)", "signs": "agree"}, "clean": {"rev-vdW-DF2": -2.7, "r²SCAN+rVV10": -2.84, "optB88-vdW": -2.8, "RPBE": -1.79}}, "rise_from_the_clean_face_eV": {"rev-vdW-DF2": 0.72, "r²SCAN+rVV10": 0.4, "optB88-vdW": 0.75, "RPBE": 1.55, "range": "1.15 eV, 135% of their mean size (0.35 eV without RPBE)", "signs": "agree"}, "in_rev-vdW-DF2": {"bonded": "Si to 1 Si", "bonded_on_the_clean_face": "Si to 1 Si", "bonds_to_the_slab_Å": {"Si2–Si(s)": [2.38]}, "own_bonds_Å": {"I1–Si2": 2.48, "Si2–H3": 1.5, "Si2–I4": 2.44}, "bader_charge_e": 0.16, "bader_charges_e": {"I1": -0.39, "Si2": 1.55, "H3": -0.59, "I4": -0.41}, "work_function_eV": {"the_layer_alone": 6.47, "with_it": 6.0}, "wavenumbers_cm-1": "20 32 48 54 56 96 236 343 384 649 680 2127", "to_the_nearest_spectators_Å": ["I1–F(l) 3.32", "I1–F(l) 3.33", "I1–F(l) 3.40"], "structure_Å": "I1 0.00 0.00 1.89; Si2 2.38 0.55 1.49; H3 2.54 2.02 1.77; I4 3.78 -0.70 3.04; Si(s) 2.76 0.23 -0.83; F(l) 0.31 -2.39 -0.40; F(l) -0.22 3.10 0.69; F(l) -2.16 -1.57 -0.23"}, "doubts": ["Some of these results are doubtful; see the notes after them."], "notes_on_the_results": {"doubts": ["SiHI2*, with the layer, moves an atom of the slab by about 1.21 Å, so it doesn't simply lie on the face as that was cut.", "In rev-vdW-DF2 2 of 5 starts of SiHI2* on the clean face didn't stay as they were. The lowest of those became SiI2* + H*, 0.41 eV below the given state, which may be short-lived."]}, "run_times": ["a search for a fragment's layers with the learned potential PET-MAD (113 atoms): 4,293 s on 16 vCPUs (AMD EPYC).", "anneals by molecular dynamics, and relaxations with a learned potential, and not DFT (102 atoms): 101 s on one shared H100.", "relaxations with a learned potential, and not DFT, 2 runs (102 to 106 atoms): 1 to 2 s each on one shared H100.", "rev-vdW-DF2 relaxation of a slab in our DFT code, 8 runs (102 to 106 atoms): 83 to 206 s each on 16 vCPUs (AMD EPYC, Intel Xeon).", "rev-vdW-DF2 single point on a slab in our DFT code, with a search for lower electronic states, 3 runs (102 to 106 atoms): 22 to 266 s each on 16 vCPUs (AMD EPYC).", "a search for a fragment's poses with the learned potential PET-MAD (88 atoms): 400 s on 16 vCPUs (Intel Xeon).", "a search for a fragment's poses among spectators with the learned potential PET-MAD (106 atoms): 920 s on 16 vCPUs (AMD EPYC).", "r²SCAN+rVV10 single point on a slab in our DFT code, with a search for lower electronic states, 2 runs (102 to 106 atoms): 179 to 190 s each on 16 vCPUs (AMD EPYC, Intel Xeon).", "optB88-vdW single point on a slab in our DFT code, with a search for lower electronic states, 2 runs (102 to 106 atoms): 65 to 74 s each on 16 vCPUs (AMD EPYC, Intel Xeon).", "RPBE single point on a slab in our DFT code, with a search for lower electronic states, 2 runs (102 to 106 atoms): 29 to 36 s each on 16 vCPUs (AMD EPYC, Intel Xeon).", "rev-vdW-DF2 force constants of an adsorbate by finite differences in our DFT code (106 atoms): 267 s on 16 vCPUs (AMD EPYC)."]}